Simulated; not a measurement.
{"formula": "K2LiMnBr5", "space_group": "Cmc2_1", "property": "band gap", "method": {"name": "HSE06, without phonons or spin–orbit coupling", "program": "dft"}, "notes": ["Whether the gap is direct is judged in the zone of the magnetic cell, which is twice as large as the crystal's primitive cell and folds its bands.", "Excitations within a partly filled d shell can absorb light far below this gap.", "The remaining notes are on the crystal's structure and ground state.", "r²SCAN+U+rVV10 can choose the wrong magnetic order, or give one to a crystal that really has none."], "structure": {"cell": {"a": 4.201, "b": 18.887, "c": 13.205}, "sites": [["K", "4a", 0, 0.124, 0], ["K", "4a", 0, 0.1347, 0.3696], ["Li", "4a", 0, 0.2269, 0.6471], ["Mn", "4a", 0, 0.4347, 0.2423], ["Br", "4a", 0, 0.0408, 0.6395], ["Br", "4a", 0, 0.297, 0.0337], ["Br", "4a", 0, 0.3111, 0.3131], ["Br", "4a", 0, 0.3564, 0.6821], ["Br", "4a", 0, 0.4998, 0.9067]], "relaxed_in": "r²SCAN+U+rVV10 (U = 1.7 eV on Mn)", "starting_structure": "a calculated one from the Alexandria database"}, "values": {"band_gap_eV": 4.97, "gap_type": "direct", "least_direct_gap_eV": 4.97, "sizes_of_the_largest_moments_within_atomic_spheres_μB": {"Mn": 4.42}}, "ground_state": {"method": "r²SCAN+U+rVV10", "program": "dft", "energy_above_hull_meV_per_atom": 36, "band_gap_eV": 4.21, "magnetic_order": "antiferromagnetic"}, "notes_on_the_results": {"on_the_method": {"known_error": "We have no test on such salts of divalent manganese, and in our tests on ten ionic halides without moments, to which it gave 4 to 6 eV, HSE06 was 1.1 to 2.6 eV narrower than the measured band gap."}}, "run_times": {"this_property": ["HSE06 single point with band energies (36 atoms, 6 k-points, bands at 6 k-points, spin-polarised): 66 s on 32 vCPUs (Intel Xeon)."]}}